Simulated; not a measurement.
{"series": "on several surfaces: first Sn(OMe)₄ monomer binds at X–H and loses OMe as MeOH; and in this step H₂O replaces the grafted group's OMe with OH, releasing MeOH", "what_changes": "the surface", "about": "These values are gathered from the members' own records, and the series may have further members that aren't given here. A pair of members is compared in the methods that have both. The methods disagree on it if two put it in opposite orders, each by more than any stated margin, and it's otherwise too close to tell if one is within that margin. Signs are counted likewise. A percentage is null where the mean size is within the margin. Agreement between methods doesn't show that they're right.", "quantities": [{"quantity": "the barrier from the lowest earlier minimum on the surface to the saddle, in eV", "methods_and_checks": ["Plane-wave PAW DFT on slabs in the DFT code, with no zero-point terms. A learned potential proposed the structures, r²SCAN+rVV10 converged them, and any other method is a single point on those. This sort of step missed our check against measurements. Against 4 measured apparent activation energies, of silanes with silica's OH and of water with Al–CH₃, with zero-point terms added, r²SCAN+rVV10 was off by 0.27 eV on average (31% of their mean size), and too low in 2. On the same structures the error was 0.26 eV (30%) in HSE06-D3(BJ), 0.28 eV (33%) in rev-vdW-DF2, 0.48 eV (56%) in RPBE. Of 5 differences over 0.3 eV between those cases, r²SCAN+rVV10 had the right sign in 3, and was off by 0.45 eV (55%) on average. One reference was measured in supercritical CO₂, and one is our slope through two measured rates. No barrier of a metal precursor, or on a nitride, was checked. As a rough test of energies, one molecule's ligand exchanges in r²SCAN+rVV10 released this share of a whole cycle's measured heat, which includes the film's condensation: 72% for Al₂O₃. RPBE has no dispersion term, so can put a state that dispersion binds, as it does a large adsorbed molecule, far too high. The methods' agreement is therefore also counted without it."], "members": [{"member": "amorphous InGaZnO₄ with 6.9 OH per nm²", "note": "Its own record lists a doubt. It counts from the gas bound at another site. It lies at whichever site of one amorphous patch its own search chose, so a difference from another member can be that of their sites.", "r²SCAN+rVV10": 1.01, "HSE06-D3(BJ)": 1.01, "rev-vdW-DF2": 0.95, "RPBE": 0.69, "ωB97M-V": 1.02}, {"member": "hydroxylated bixbyite In₂O₃(111), with 3.4 bridging OH per nm²", "note": "Its own record lists a doubt. It counts from the gas bound at another site.", "r²SCAN+rVV10": 0.95, "HSE06-D3(BJ)": 1.02, "rev-vdW-DF2": 0.81, "RPBE": 0.75}, {"member": "hydroxylated wurtzite ZnO(0001), with 5.6 bridging OH per nm²", "note": "Its own record lists a doubt. It counts from the gas bound at another site.", "r²SCAN+rVV10": 0.91, "HSE06-D3(BJ)": 0.94, "rev-vdW-DF2": 0.86, "RPBE": 0.54, "ωB97M-V": 0.94}, {"member": "hydroxylated β-Ga₂O₃(010), with 5.8 terminal OH and 5.8 bridging OH per nm²", "r²SCAN+rVV10": 1.06, "HSE06-D3(BJ)": 1.2, "rev-vdW-DF2": 0.99, "RPBE": 1.15, "ωB97M-V": 1.26}], "agreement": {"margin": 0.03, "all methods but RPBE": {"on_each_member's_sign": {"agree": 4, "disagree": 0}, "on_each_pair's_order": {"agree": 4, "disagree": 1, "too_close_to_tell": 1}}, "all methods": {"on_each_member's_sign": {"agree": 4, "disagree": 0}, "on_each_pair's_order": {"agree": 4, "disagree": 2}}, "HSE06-D3(BJ) against r²SCAN+rVV10": {"on_each_member's_sign": {"agree": 4, "disagree": 0}, "on_each_pair's_order": {"agree": 5, "disagree": 0, "too_close_to_tell": 1}, "mean_difference": 0.06, "mean_absolute_difference_as_percent_of_the_mean_size": 6.1, "mean_absolute_difference_in_changes_between_members_as_percent_of_their_mean_size": 90.2}, "rev-vdW-DF2 against r²SCAN+rVV10": {"on_each_member's_sign": {"agree": 4, "disagree": 0}, "on_each_pair's_order": {"agree": 5, "disagree": 1}, "mean_difference": -0.08, "mean_absolute_difference_as_percent_of_the_mean_size": 8.1, "mean_absolute_difference_in_changes_between_members_as_percent_of_their_mean_size": 54.9}, "ωB97M-V against r²SCAN+rVV10": {"on_each_member's_sign": {"agree": 3, "disagree": 0}, "on_each_pair's_order": {"agree": 3, "disagree": 0}, "mean_difference": 0.08, "mean_absolute_difference_as_percent_of_the_mean_size": 8.1, "mean_absolute_difference_in_changes_between_members_as_percent_of_their_mean_size": 126.7}, "RPBE against r²SCAN+rVV10": {"on_each_member's_sign": {"agree": 4, "disagree": 0}, "on_each_pair's_order": {"agree": 5, "disagree": 1}, "mean_difference": -0.2, "mean_absolute_difference_as_percent_of_the_mean_size": 24.9, "mean_absolute_difference_in_changes_between_members_as_percent_of_their_mean_size": 294.1}}}, {"quantity": "the largest rise on the whole way from the reactants to the products, any desorption included, in eV", "methods_and_checks": ["Plane-wave PAW DFT on slabs in the DFT code, with no zero-point terms. A learned potential proposed the structures, r²SCAN+rVV10 converged them, and any other method is a single point on those. This sort of step missed our check against measurements. Against 4 measured apparent activation energies, of silanes with silica's OH and of water with Al–CH₃, with zero-point terms added, r²SCAN+rVV10 was off by 0.27 eV on average (31% of their mean size), and too low in 2. On the same structures the error was 0.26 eV (30%) in HSE06-D3(BJ), 0.28 eV (33%) in rev-vdW-DF2, 0.48 eV (56%) in RPBE. Of 5 differences over 0.3 eV between those cases, r²SCAN+rVV10 had the right sign in 3, and was off by 0.45 eV (55%) on average. One reference was measured in supercritical CO₂, and one is our slope through two measured rates. No barrier of a metal precursor, or on a nitride, was checked. As a rough test of energies, one molecule's ligand exchanges in r²SCAN+rVV10 released this share of a whole cycle's measured heat, which includes the film's condensation: 72% for Al₂O₃. RPBE has no dispersion term, so can put a state that dispersion binds, as it does a large adsorbed molecule, far too high. The methods' agreement is therefore also counted without it."], "members": [{"member": "amorphous InGaZnO₄ with 6.9 OH per nm²", "note": "Its own record lists a doubt. It counts from the gas bound at another site. It lies at whichever site of one amorphous patch its own search chose, so a difference from another member can be that of their sites.", "r²SCAN+rVV10": 1.36, "HSE06-D3(BJ)": 1.2, "rev-vdW-DF2": 1.19, "RPBE": 0.69, "ωB97M-V": 1.27}, {"member": "hydroxylated bixbyite In₂O₃(111), with 3.4 bridging OH per nm²", "note": "Its own record lists a doubt. It counts from the gas bound at another site.", "r²SCAN+rVV10": 1.45, "HSE06-D3(BJ)": 1.32, "rev-vdW-DF2": 1.25, "RPBE": 0.75}, {"member": "hydroxylated wurtzite ZnO(0001), with 5.6 bridging OH per nm²", "note": "Its own record lists a doubt. It counts from the gas bound at another site.", "r²SCAN+rVV10": 1.29, "HSE06-D3(BJ)": 1.19, "rev-vdW-DF2": 1.17, "RPBE": 0.54, "ωB97M-V": 1.17}, {"member": "hydroxylated β-Ga₂O₃(010), with 5.8 terminal OH and 5.8 bridging OH per nm²", "r²SCAN+rVV10": 1.06, "HSE06-D3(BJ)": 1.2, "rev-vdW-DF2": 0.99, "RPBE": 1.15, "ωB97M-V": 1.26}], "agreement": {"margin": 0.03, "all methods but RPBE": {"on_each_member's_sign": {"agree": 4, "disagree": 0}, "on_each_pair's_order": {"agree": 3, "disagree": 1, "too_close_to_tell": 2}}, "all methods": {"on_each_member's_sign": {"agree": 4, "disagree": 0}, "on_each_pair's_order": {"agree": 2, "disagree": 3, "too_close_to_tell": 1}}, "HSE06-D3(BJ) against r²SCAN+rVV10": {"on_each_member's_sign": {"agree": 4, "disagree": 0}, "on_each_pair's_order": {"agree": 3, "disagree": 0, "too_close_to_tell": 3}, "mean_difference": -0.0625, "mean_absolute_difference_as_percent_of_the_mean_size": 10.3, "mean_absolute_difference_in_changes_between_members_as_percent_of_their_mean_size": 75.0}, "rev-vdW-DF2 against r²SCAN+rVV10": {"on_each_member's_sign": {"agree": 4, "disagree": 0}, "on_each_pair's_order": {"agree": 5, "disagree": 0, "too_close_to_tell": 1}, "mean_difference": -0.14, "mean_absolute_difference_as_percent_of_the_mean_size": 10.9, "mean_absolute_difference_in_changes_between_members_as_percent_of_their_mean_size": 35.5}, "ωB97M-V against r²SCAN+rVV10": {"on_each_member's_sign": {"agree": 3, "disagree": 0}, "on_each_pair's_order": {"agree": 1, "disagree": 1, "too_close_to_tell": 1}, "mean_difference": -0.00333, "mean_absolute_difference_as_percent_of_the_mean_size": 11.1, "mean_absolute_difference_in_changes_between_members_as_percent_of_their_mean_size": 106.7}, "RPBE against r²SCAN+rVV10": {"on_each_member's_sign": {"agree": 4, "disagree": 0}, "on_each_pair's_order": {"agree": 3, "disagree": 3}, "mean_difference": -0.508, "mean_absolute_difference_as_percent_of_the_mean_size": 42.8, "mean_absolute_difference_in_changes_between_members_as_percent_of_their_mean_size": 205.6}}}, {"quantity": "the saddle's energy from the gas, in eV", "methods_and_checks": ["Plane-wave PAW DFT on slabs in the DFT code, with no zero-point terms. A learned potential proposed the structures, r²SCAN+rVV10 converged them, and any other method is a single point on those. This sort of step missed our check against measurements. Against 4 measured apparent activation energies, of silanes with silica's OH and of water with Al–CH₃, with zero-point terms added, r²SCAN+rVV10 was off by 0.27 eV on average (31% of their mean size), and too low in 2. On the same structures the error was 0.26 eV (30%) in HSE06-D3(BJ), 0.28 eV (33%) in rev-vdW-DF2, 0.48 eV (56%) in RPBE. Of 5 differences over 0.3 eV between those cases, r²SCAN+rVV10 had the right sign in 3, and was off by 0.45 eV (55%) on average. One reference was measured in supercritical CO₂, and one is our slope through two measured rates. No barrier of a metal precursor, or on a nitride, was checked. As a rough test of energies, one molecule's ligand exchanges in r²SCAN+rVV10 released this share of a whole cycle's measured heat, which includes the film's condensation: 72% for Al₂O₃. RPBE has no dispersion term, so can put a state that dispersion binds, as it does a large adsorbed molecule, far too high. The methods' agreement is therefore also counted without it."], "members": [{"member": "amorphous InGaZnO₄ with 6.9 OH per nm²", "note": "Its own record lists a doubt. It lies at whichever site of one amorphous patch its own search chose, so a difference from another member can be that of their sites.", "r²SCAN+rVV10": -0.13, "HSE06-D3(BJ)": 0.02, "rev-vdW-DF2": -0.04, "RPBE": 0.42, "ωB97M-V": 0.0}, {"member": "hydroxylated bixbyite In₂O₃(111), with 3.4 bridging OH per nm²", "note": "Its own record lists a doubt.", "r²SCAN+rVV10": -0.39, "HSE06-D3(BJ)": -0.18, "rev-vdW-DF2": -0.34, "RPBE": 0.1}, {"member": "hydroxylated wurtzite ZnO(0001), with 5.6 bridging OH per nm²", "note": "Its own record lists a doubt.", "r²SCAN+rVV10": -0.4, "HSE06-D3(BJ)": -0.28, "rev-vdW-DF2": -0.33, "RPBE": 0.05, "ωB97M-V": -0.24}, {"member": "hydroxylated β-Ga₂O₃(010), with 5.8 terminal OH and 5.8 bridging OH per nm²", "r²SCAN+rVV10": 0.34, "HSE06-D3(BJ)": 0.53, "rev-vdW-DF2": 0.35, "RPBE": 0.89, "ωB97M-V": 0.6}], "agreement": {"margin": 0.03, "all methods but RPBE": {"on_each_member's_sign": {"agree": 3, "disagree": 0, "too_close_to_tell": 1}, "on_each_pair's_order": {"agree": 5, "disagree": 0, "too_close_to_tell": 1}}, "all methods": {"on_each_member's_sign": {"agree": 1, "disagree": 3}, "on_each_pair's_order": {"agree": 5, "disagree": 0, "too_close_to_tell": 1}}, "HSE06-D3(BJ) against r²SCAN+rVV10": {"on_each_member's_sign": {"agree": 3, "disagree": 0, "too_close_to_tell": 1}, "on_each_pair's_order": {"agree": 5, "disagree": 0, "too_close_to_tell": 1}, "mean_difference": 0.168, "mean_absolute_difference_as_percent_of_the_mean_size": 53.2, "mean_absolute_difference_in_changes_between_members_as_percent_of_their_mean_size": 12.5}, "rev-vdW-DF2 against r²SCAN+rVV10": {"on_each_member's_sign": {"agree": 4, "disagree": 0}, "on_each_pair's_order": {"agree": 5, "disagree": 0, "too_close_to_tell": 1}, "mean_difference": 0.055, "mean_absolute_difference_as_percent_of_the_mean_size": 17.5, "mean_absolute_difference_in_changes_between_members_as_percent_of_their_mean_size": 10.5}, "ωB97M-V against r²SCAN+rVV10": {"on_each_member's_sign": {"agree": 2, "disagree": 0, "too_close_to_tell": 1}, "on_each_pair's_order": {"agree": 3, "disagree": 0}, "mean_difference": 0.183, "mean_absolute_difference_as_percent_of_the_mean_size": 63.2, "mean_absolute_difference_in_changes_between_members_as_percent_of_their_mean_size": 17.6}, "RPBE against r²SCAN+rVV10": {"on_each_member's_sign": {"agree": 1, "disagree": 3}, "on_each_pair's_order": {"agree": 5, "disagree": 0, "too_close_to_tell": 1}, "mean_difference": 0.51, "mean_absolute_difference_as_percent_of_the_mean_size": 161.9, "mean_absolute_difference_in_changes_between_members_as_percent_of_their_mean_size": 14.5}}}, {"quantity": "the adsorption energy, in eV", "methods_and_checks": ["Plane-wave PAW DFT on slabs in the DFT code, with no zero-point terms. A learned potential proposed the structures, r²SCAN+rVV10 converged them, and any other method is a single point on those. This sort of step missed our check against measurements. Against 4 measured apparent activation energies, of silanes with silica's OH and of water with Al–CH₃, with zero-point terms added, r²SCAN+rVV10 was off by 0.27 eV on average (31% of their mean size), and too low in 2. On the same structures the error was 0.26 eV (30%) in HSE06-D3(BJ), 0.28 eV (33%) in rev-vdW-DF2, 0.48 eV (56%) in RPBE. Of 5 differences over 0.3 eV between those cases, r²SCAN+rVV10 had the right sign in 3, and was off by 0.45 eV (55%) on average. One reference was measured in supercritical CO₂, and one is our slope through two measured rates. No barrier of a metal precursor, or on a nitride, was checked. As a rough test of energies, one molecule's ligand exchanges in r²SCAN+rVV10 released this share of a whole cycle's measured heat, which includes the film's condensation: 72% for Al₂O₃. RPBE has no dispersion term, so can put a state that dispersion binds, as it does a large adsorbed molecule, far too high. The methods' agreement is therefore also counted without it."], "members": [{"member": "amorphous InGaZnO₄ with 6.9 OH per nm²", "note": "Its own record lists a doubt. In its adsorbed state a bond of the surface's own has already changed. It lies at whichever site of one amorphous patch its own search chose, so a difference from another member can be that of their sites.", "r²SCAN+rVV10": -1.13, "HSE06-D3(BJ)": -0.99, "rev-vdW-DF2": -0.99, "RPBE": -0.27, "ωB97M-V": -1.02}, {"member": "hydroxylated bixbyite In₂O₃(111), with 3.4 bridging OH per nm²", "note": "Its own record lists a doubt.", "r²SCAN+rVV10": -1.34, "HSE06-D3(BJ)": -1.2, "rev-vdW-DF2": -1.15, "RPBE": -0.65}, {"member": "hydroxylated wurtzite ZnO(0001), with 5.6 bridging OH per nm²", "note": "Its own record lists a doubt. In its adsorbed state a bond of the surface's own has already changed.", "r²SCAN+rVV10": -1.31, "HSE06-D3(BJ)": -1.23, "rev-vdW-DF2": -1.19, "RPBE": -0.5, "ωB97M-V": -1.19}, {"member": "hydroxylated β-Ga₂O₃(010), with 5.8 terminal OH and 5.8 bridging OH per nm²", "r²SCAN+rVV10": -0.72, "HSE06-D3(BJ)": -0.67, "rev-vdW-DF2": -0.64, "RPBE": -0.25, "ωB97M-V": -0.66}], "agreement": {"margin": 0.03, "all methods but RPBE": {"on_each_member's_sign": {"agree": 4, "disagree": 0}, "on_each_pair's_order": {"agree": 5, "disagree": 0, "too_close_to_tell": 1}}, "all methods": {"on_each_member's_sign": {"agree": 4, "disagree": 0}, "on_each_pair's_order": {"agree": 4, "disagree": 1, "too_close_to_tell": 1}}, "HSE06-D3(BJ) against r²SCAN+rVV10": {"on_each_member's_sign": {"agree": 4, "disagree": 0}, "on_each_pair's_order": {"agree": 5, "disagree": 0, "too_close_to_tell": 1}, "mean_difference": 0.103, "mean_absolute_difference_as_percent_of_the_mean_size": 9.1, "mean_absolute_difference_in_changes_between_members_as_percent_of_their_mean_size": 16.2}, "rev-vdW-DF2 against r²SCAN+rVV10": {"on_each_member's_sign": {"agree": 4, "disagree": 0}, "on_each_pair's_order": {"agree": 5, "disagree": 0, "too_close_to_tell": 1}, "mean_difference": 0.133, "mean_absolute_difference_as_percent_of_the_mean_size": 11.8, "mean_absolute_difference_in_changes_between_members_as_percent_of_their_mean_size": 17.2}, "ωB97M-V against r²SCAN+rVV10": {"on_each_member's_sign": {"agree": 3, "disagree": 0}, "on_each_pair's_order": {"agree": 3, "disagree": 0}, "mean_difference": 0.0967, "mean_absolute_difference_as_percent_of_the_mean_size": 9.2, "mean_absolute_difference_in_changes_between_members_as_percent_of_their_mean_size": 10.2}, "RPBE against r²SCAN+rVV10": {"on_each_member's_sign": {"agree": 4, "disagree": 0}, "on_each_pair's_order": {"agree": 4, "disagree": 0, "too_close_to_tell": 2}, "mean_difference": 0.708, "mean_absolute_difference_as_percent_of_the_mean_size": 62.9, "mean_absolute_difference_in_changes_between_members_as_percent_of_their_mean_size": 63.2}}}, {"quantity": "the reaction energy, in eV", "methods_and_checks": ["Plane-wave PAW DFT on slabs in the DFT code, with no zero-point terms. A learned potential proposed the structures, r²SCAN+rVV10 converged them, and any other method is a single point on those. This sort of step missed our check against measurements. Against 4 measured apparent activation energies, of silanes with silica's OH and of water with Al–CH₃, with zero-point terms added, r²SCAN+rVV10 was off by 0.27 eV on average (31% of their mean size), and too low in 2. On the same structures the error was 0.26 eV (30%) in HSE06-D3(BJ), 0.28 eV (33%) in rev-vdW-DF2, 0.48 eV (56%) in RPBE. Of 5 differences over 0.3 eV between those cases, r²SCAN+rVV10 had the right sign in 3, and was off by 0.45 eV (55%) on average. One reference was measured in supercritical CO₂, and one is our slope through two measured rates. No barrier of a metal precursor, or on a nitride, was checked. As a rough test of energies, one molecule's ligand exchanges in r²SCAN+rVV10 released this share of a whole cycle's measured heat, which includes the film's condensation: 72% for Al₂O₃. RPBE has no dispersion term, so can put a state that dispersion binds, as it does a large adsorbed molecule, far too high. The methods' agreement is therefore also counted without it."], "members": [{"member": "amorphous InGaZnO₄ with 6.9 OH per nm²", "note": "Its own record lists a doubt. In RPBE another of its products lies lower. It lies at whichever site of one amorphous patch its own search chose, so a difference from another member can be that of their sites.", "r²SCAN+rVV10": -0.01, "HSE06-D3(BJ)": 0.0, "rev-vdW-DF2": -0.01, "RPBE": -0.08, "ωB97M-V": 0.0}, {"member": "hydroxylated bixbyite In₂O₃(111), with 3.4 bridging OH per nm²", "note": "Its own record lists a doubt. In RPBE another of its products lies lower.", "r²SCAN+rVV10": 0.03, "HSE06-D3(BJ)": 0.03, "rev-vdW-DF2": 0.02, "RPBE": -0.09}, {"member": "hydroxylated wurtzite ZnO(0001), with 5.6 bridging OH per nm²", "note": "Its own record lists a doubt.", "r²SCAN+rVV10": -0.02, "HSE06-D3(BJ)": -0.03, "rev-vdW-DF2": -0.02, "RPBE": -0.15, "ωB97M-V": -0.02}, {"member": "hydroxylated β-Ga₂O₃(010), with 5.8 terminal OH and 5.8 bridging OH per nm²", "r²SCAN+rVV10": -0.03, "HSE06-D3(BJ)": -0.05, "rev-vdW-DF2": -0.04, "RPBE": -0.23, "ωB97M-V": -0.03}], "agreement": {"margin": 0.03, "all methods but RPBE": {"on_each_member's_sign": {"agree": 0, "disagree": 0, "too_close_to_tell": 4}, "on_each_pair's_order": {"agree": 2, "disagree": 0, "too_close_to_tell": 4}}, "all methods": {"on_each_member's_sign": {"agree": 0, "disagree": 0, "too_close_to_tell": 4}, "on_each_pair's_order": {"agree": 2, "disagree": 0, "too_close_to_tell": 4}}, "HSE06-D3(BJ) against r²SCAN+rVV10": {"on_each_member's_sign": {"agree": 0, "disagree": 0, "too_close_to_tell": 4}, "on_each_pair's_order": {"agree": 2, "disagree": 0, "too_close_to_tell": 4}, "mean_difference": -0.005, "mean_absolute_difference_as_percent_of_the_mean_size": null, "mean_absolute_difference_in_changes_between_members_as_percent_of_their_mean_size": 52.6}, "rev-vdW-DF2 against r²SCAN+rVV10": {"on_each_member's_sign": {"agree": 0, "disagree": 0, "too_close_to_tell": 4}, "on_each_pair's_order": {"agree": 2, "disagree": 0, "too_close_to_tell": 4}, "mean_difference": -0.005, "mean_absolute_difference_as_percent_of_the_mean_size": null, "mean_absolute_difference_in_changes_between_members_as_percent_of_their_mean_size": 21.1}, "ωB97M-V against r²SCAN+rVV10": {"on_each_member's_sign": {"agree": 0, "disagree": 0, "too_close_to_tell": 3}, "on_each_pair's_order": {"agree": 0, "disagree": 0, "too_close_to_tell": 3}, "mean_difference": 0.00333, "mean_absolute_difference_as_percent_of_the_mean_size": null, "mean_absolute_difference_in_changes_between_members_as_percent_of_their_mean_size": null}, "RPBE against r²SCAN+rVV10": {"on_each_member's_sign": {"agree": 0, "disagree": 0, "too_close_to_tell": 4}, "on_each_pair's_order": {"agree": 2, "disagree": 0, "too_close_to_tell": 4}, "mean_difference": -0.13, "mean_absolute_difference_as_percent_of_the_mean_size": null, "mean_absolute_difference_in_changes_between_members_as_percent_of_their_mean_size": 210.5}}}]}